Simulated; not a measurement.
{"formula": "BeSiP2", "space_group": "I-42d", "property": "point defect", "of": {"defect": "C on P's site"}, "method": {"name": "HSE06 supercell at one k-point, with the atoms held where r²SCAN left them after a search in PBEsol, and corrected for its size", "program": "VASP 6.6.1, with our DFT code for the band gap and the permittivities, and pydefect 0.10.1 for the correction"}, "notes": ["Charges from +1 to −1 were calculated, in a supercell of 48 atoms whose images lie 9.6 Å apart. There, at one mean-value k-point, away from Γ, VASP relaxed ten defect structures with PBEsol, and then, with r²SCAN, the best at each charge that the defect held. A relaxation stops, often at its first step in the second functional, once it is predicted to gain under 4 meV more in the first or 8 meV in the second, and that gain is counted. One that runs out of steps may have up to 50 meV left. The size correction (after Kumagai and Oba) uses a static permittivity of 9.7 to 10.1 by axis.", "Only the nearest neighbours are listed, so longer bonds may be left out.", "A shallow level's depth isn't the hybrid's own, since the model takes its mass and permittivity from the study in r²SCAN.", "The remaining notes are on the crystal's structure and ground state.", "The gap in r²SCAN is typically 20 to 30% too narrow, by our tests."], "caution": "Some of these results are doubtful; see the notes after them.", "values": {"host_band_gap_eV": 1.87, "stable_charges": [0, -1], "transition_levels": [{"charges": "0/-1", "above_valence_band_eV": 0.09, "below_conduction_band_eV": 1.78, "kind": "shallow acceptor"}]}, "structure": {"cell": {"a": 5.117, "c": 10.201}, "sites": [["Be", "4a", 0, 0, 0], ["Si", "4b", 0, 0, 0.5], ["P", "8d", 0.2367, 0.25, 0.125]], "relaxed_in": "r²SCAN", "starting_structure": "a calculated one from the Alexandria database"}, "ground_state": {"method": "r²SCAN", "program": "our DFT code", "energy_above_hull_meV_per_atom": 0, "magnetic_order": "none"}, "notes_on_the_results": {"notes": ["VASP then ran HSE06 on two of the defect's structures and on the perfect cell, with the atoms held. Those are the states that were stable in r²SCAN or might become so, and the hybrid hasn't tested any other charge. The valence-band top is the perfect cell's highest level, moved by r²SCAN's step from its k-point to the true top, and the gap of 1.9 eV is HSE06's by our DFT code.", "As the Fermi level rises through the gap, the defect's charge goes from 0 to −1. (0/−1) is shallow: no deeper state of its hole was found, and a hydrogen-like model with a calculated band mass of 0.64 free-electron masses binds it by roughly 0.09 eV. No positive state was found to be stable in the gap.", "Counting from the valence-band top, the study from r²SCAN's energies, in the same gap, has (0/−1) shallow, about 0.09 eV from the valence-band top by a hydrogen-like model.", "At a charge of −1, it has 2 Be at 1.88 Å and 2 Si at 1.87 Å, where P had 2 Be at 2.17 Å and 2 Si at 2.25 Å.", "In HSE06 some of the charge is in a band at a charge of 0, so that state is left out.", "These further numbers aren't settled. A state at a charge of 0 isn't counted, since some of the charge is in a band. If it is counted, then by HSE06's own states, at 0 and −1, (0/−1) lies 0.28 eV above the valence-band top. The energy of so spread a hole depends on the cell. At its one k-point, the perfect crystal's highest filled level lies 0.19 eV below the valence-band top, and the hole gains up to 0.16 eV by exchange with itself."], "on_the_method": {"known_error": "Only two deep acceptors' levels were checked, which were 0.06 and 0.13 eV deeper than measured."}}, "run_times": {"this_property": ["Our DFT code, r²SCAN single point (8 atoms, 75 k-points): 4 s on 4 vCPUs (Intel Xeon 6975P-C).", "Our DFT code, HSE06 single point with band energies (8 atoms, 147 k-points, bands at 2 k-points): 4.2 min on 16 vCPUs (Intel Xeon).", "Our DFT code, r²SCAN single point with band energies (8 atoms, 147 k-points, bands at 4 k-points): 6 s on 4 vCPUs (Intel Xeon).", "Our DFT code, r²SCAN DFPT Γ-point phonons, permittivity and Born charges with their ground state (8 atoms, 200 k-points, 600-point k-mesh for the density and further k-points of its own for the field's response): 17 s on 16 vCPUs (AMD EPYC).", "pydefect, finite-size charge corrections, 10 runs: 2 to 3 s each on 4 vCPUs (AMD EPYC), summing to 24 s.", "Its runs, timed or not, include those on the perfect crystal, and the semilocal search for the defect's structures."]}}